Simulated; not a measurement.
{"formula": "CoRhGa2", "space_group": "Fm-3m", "property": "orbital make-up of the electronic states", "method": {"name": "r²SCAN, with Löwdin's projections of the states", "program": "our DFT code", "known_error": "In our tests on 61 crystals, our DFT code and VASP agreed within 0.05 eV on a centre and 1 point on a share nine times in ten, but another choice of orbitals often changes a share by 10 to 60% of itself, and typically moves a centre by 0.1 eV, or by 0.3 for an early metal's d and 0.7 for a metal's p."}, "notes": ["Our DFT code projects the states on free atoms' orbitals, made orthogonal by Löwdin's method, and our own script averages over energy, so counts and shares are approximate.", "A shell's centre is the mean energy of the middle 80% of its filled states, over all its element's atoms, and its marks are the means around their 10% and 90% points. Its count includes its share of the bonds, so a formally empty shell has one too.", "Energies are from the Fermi level, and states are counted down to −12 eV, or −17 for Ga 4s and Ga 4p. A shell may have gaps between its marks, so its centre is a mean and needn't be a level. Weight in a distant band can pull a mark far out, and the centre too.", "Densities of states are of both spins, and are converged to about 5%, except beside narrow peaks and in dips. Those at the Fermi level are averaged over about 0.1 eV, so beside a steep edge they take in its tail.", "The rest of the states lies in shells that aren't named, such as most elements' outer s, or in no orbital, as between the atoms. Most metals' empty p shells aren't projected on, so their neighbours' counts and shares take in part of that weight.", "The remaining notes are on the crystal's structure and ground state.", "r²SCAN puts the magnetic metals Cr, Fe and Co too low in energy beside many of their compounds, so one that has been made can seem unstable, most of all where that element is among its competing phases.", "r²SCAN can give a metal moments that are too large, or that the real one lacks, and can choose the wrong order."], "caution": "The crystal's structure or ground state is in some doubt; see the notes after the results.", "structure": {"cell": {"a": 5.894}, "sites": [["Co", "4a", 0, 0, 0], ["Rh", "4b", 0.5, 0.5, 0.5], ["Ga", "8c", 0.25, 0.25, 0.25]], "relaxed_in": "r²SCAN", "starting_structure": "a calculated one from the Alexandria database"}, "values": {"filled_shells": {"Co 3d": {"electrons_per_atom": 7.9, "centre_eV": -1.93, "lower_mark_eV": -3.9, "upper_mark_eV": -0.8}, "Rh 4d": {"electrons_per_atom": 8.4, "centre_eV": -3.1, "lower_mark_eV": -5.7, "upper_mark_eV": -1.2}, "Ga 4s": {"electrons_per_atom": 1.0, "centre_eV": -7.97, "lower_mark_eV": -10.5, "upper_mark_eV": -4.7}, "Ga 4p": {"electrons_per_atom": 2.2, "centre_eV": -4.56, "lower_mark_eV": -8.9, "upper_mark_eV": -1.3}}, "states_at_the_fermi_level_per_eV_per_atom": 0.25, "mean_states_per_eV_per_atom_in_ranges_from_the_fermi_level": {"−1.5 to 0 eV": 0.83, "−0.3 to 0 eV": 0.27, "0 to 0.3 eV": 0.24, "0 to 1.5 eV": 0.41}, "shares_at_the_fermi_level_percent": {"Co 3d": 33, "Rh 4d": 30, "Ga 4p": 27, "Ga 4s": 3, "the rest": 8}, "states_at_the_fermi_level_per_eV_per_atom_of_its_element": {"Co 3d": 0.32, "Rh 4d": 0.29, "Ga 4s": 0.015, "Ga 4p": 0.13}}, "ground_state": {"method": "r²SCAN", "program": "our DFT code", "energy_above_hull_meV_per_atom": 12, "magnetic_order": "antiferromagnetic"}, "notes_on_the_results": {"notes": ["Within 1.5 eV of the Fermi level the density of states, per eV and atom and averaged over about 0.1 eV, is highest (1.48) at −0.90 eV. Within 1.5 eV of the Fermi level it is lowest (0.24) at +0.30 eV.", "The remaining notes are on the crystal's structure and ground state.", "Another structure of this formula, one from Alexandria in space group P4/mmm, lies 5 meV per atom below the crystal."]}, "run_times": {"this_property": ["Our DFT code, r²SCAN single point with density of states (8 atoms, 486 k-points, 2,816-point k-mesh for the density of states, spin-polarised): 19 s on 16 vCPUs (AMD EPYC)."]}}